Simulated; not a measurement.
{"formula": "NaNiO2", "space_group": "C2/m", "property": "relaxed structure and ground state", "method": {"name": "LDA", "program": "dft", "in_general": "The crystal is relaxed with density functional theory in a plane-wave PAW code, using LDA, the local density approximation, with spin. DFT starts from a learned potential's guess (PET-MAD or PET-OMat) where that lies near the starting structure, and from the starting structure too where the guess goes far. A few collinear magnetic orders are tried wherever a moment survives, and the relaxation keeps the starting symmetry unless such an order lowers it. All this is at 0 K, for perfectly ordered crystals, without zero-point energy, spin–orbit coupling, a Hubbard U or long-range dispersion forces.", "caveats": ["The ground state's runs didn't search the filling of the open d or f shell, so a state of lower energy, perhaps with a gap, may have been missed.", "Its PAW files were made for PBE, and in tests two programs' LDA formation energies typically differed by 0.01 eV per atom, and by 0.02 in oxides."]}, "values": {"volume_Å3_per_atom": 9.34, "density_g_per_cm3": 5.05, "formation_energy_eV_per_atom": -1.374, "band_gap_eV": 0.08, "least_direct_gap_eV": 0.35, "magnetic_order": "antiferromagnetic", "net_spin_moment_μB_per_formula_unit": 0.0, "largest_atomic_spin_moment_μB": 0.6}, "structure": {"cell": {"a": 5.303, "b": 2.789, "c": 5.416, "beta": 111.05}, "sites": [["Na", "2a", 0, 0, 0], ["Ni", "2d", 0, 0.5, 0.5], ["O", "4i", 0.2136, 0, 0.6948]], "relaxed_in": "LDA", "starting_structure": "a measured one from the Crystallography Open Database", "before_relaxation": {"space_group": "C2/m", "cell": {"a": 5.33, "b": 2.86, "c": 5.59, "beta": 110.5}, "sites": [["Na", "2a", 0, 0, 0], ["Ni", "2d", 0, 0.5, 0.5], ["O", "4i", 0.222, 0, 0.705]]}}, "measured": ["Measured at an unlisted temperature: a = 5.330 Å, b = 2.860 Å, c = 5.590 Å and β = 110.50° (Dyer et al., Journal of the American Chemical Society 76, 1499, 1954; COD 4124638). The relaxed volume is 6.3% smaller. In the measured cell, the relaxed fractional coordinates put every atom within 0.06 Å of its measured place."], "notes_on_the_results": {"notes": ["Relaxed NaNiO₂: space group C2/m, 4 atoms in the primitive cell, 9.34 Å³ per atom, 5.05 g/cm³", "Neighbours: Na has 6 O (4 at 2.28 and 2 at 2.32 Å) [NaO₆ octahedron, angles 76 to 104°]. Ni has 6 O (4 at 1.87 and 2 at 2.14 Å) [NiO₆ octahedron, uneven bonds, angles 83 to 97°]. O has 3 Ni (2 at 1.87 and 1 at 2.14 Å, the nearest two 97° apart) and 3 Na (2 at 2.28 and 1 at 2.32 Å). The shortest Na–Na distance is 2.79 Å, Ni–Ni 2.79 Å and Na–Ni 3.03 Å.", "Formation energy: −1.374 eV per atom, from bcc Na (space group Im-3m), ferromagnetic fcc Ni (space group Fm-3m) and O₂ molecules.", "Magnetism: antiferromagnetic, with no net moment. Spins are parallel out to 2.79 Å, and opposed in half of the Ni–Ni pairs at 3.00 Å. The moments within atomic spheres, whose radii are about 0.4 of each atom's shortest bond and so grow with it, are Ni ±0.60; O ±0.13 and ±0.10 μB.", "This is the lowest state found from 14 collinear starts. On the structure relaxed from parallel spins, rougher runs with fewer k-points give the states these energies in meV per Ni, by the share of Ni–Ni pairs that are opposed: none at 2.80 Å, half at 2.99 Å, all at 5.28 Å, half at 5.29 Å and none at 5.41 Å, −2.6; this order (none at 2.80 Å, half at 2.99 Å, all at 5.28 Å, none at 5.29 Å and half at 5.41 Å), −2.6; none at 2.80 Å, none at 2.99 Å, none at 5.28 Å, all at 5.29 Å and all at 5.41 Å, −2.5; none at 2.80 Å, half at 2.99 Å, all at 5.28 Å, half at 5.29 Å and all at 5.41 Å, −1.8; parallel, 0; all at 2.80 Å, half at 2.99 Å, none at 5.28 Å, half at 5.29 Å and none at 5.41 Å, +4.6. With each relaxed and with the full k-points, this state lies 4.4 meV per Ni below parallel spins. The list leaves out further states, from −0.9 up.", "Band gap (LDA): 0.08 eV, indirect. The least direct gap is 0.35 eV. That is in the zone of the magnetic cell, which is 4 times as large as the crystal's primitive cell and folds its bands."]}, "run_times": {"this_calculation": ["LDA single point, 17 runs: from 3 s (4 atoms, 240 k-points, spin-polarised) to 8 s (16 atoms, 120 k-points, spin-polarised, light settings) on 4 vCPUs (AMD EPYC), summing to 1.7 min.", "LDA single point, 3 runs (spin-polarised): from 10 s (16 atoms, 128 k-points, light settings) to 31 s (16 atoms, 1,728 k-points) on 16 vCPUs (AMD EPYC), summing to 65 s.", "LDA relaxation, 5 runs (spin-polarised): from 8 s (16 atoms, 120 k-points, 7 steps) to 64 s (4 atoms, 6,084 k-points, 6 steps) on 16 vCPUs, summing to 2.5 min.", "LDA single point with band energies, 3 runs (16 atoms, 1,728 k-points, spin-polarised): from 21 s (bands at 15 k-points) to 80 s (bands at 418 k-points) on 16 vCPUs, summing to 2.2 min.", "Together these used 99 vCPU-minutes."]}}